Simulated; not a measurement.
{"formula": "HgZn3S4", "space_group": "Pmn2_1", "property": "spontaneous polarisation and its reversal", "method": {"name": "r²SCAN, by the Berry phase along a path from a relaxed non-polar structure, at 0 K", "program": "The DFT code, with our own scripts for that structure, the path, the branch and the barrier", "known_error": "In our tests on 22 ferroelectric phases, the polarisation at 0 K was typically 28% from the one measured at finite temperature and usually too high, by half or more in all five with barriers under 5 meV per atom. At worst it was 6.6 times the measured one in SrBi₂Ta₂O₉ and 3.5 times in Sn₂P₂S₆, or 1.9 and 2.3 times other published values, which we took up only after seeing those misses. No measurement tests the barrier or the field."}, "notes": ["The polarisation is the change from the reference, a non-polar structure halfway to the reversed crystal, on the one branch that the Berry phase follows over 7 points of a path from there to the crystal, which are interpolated and not relaxed. It is the charge that this route carries, and one that moves other atoms, or turns whole molecules, can give another size or the opposite sign.", "The reference was relaxed with its symmetry held, and is given with its own axes, origin and order of sites.", "The shifts of the crystal's sites run from the reference to the crystal, and are measured from the mean of the S atoms.", "The reference is the top of the path. Another route could be easier.", "The ideal field comes from the path's steepest slope of the energy against the polarisation, with the whole crystal turning over at once. Real crystals switch at far lower fields, by moving the walls between domains, if they don't break down first.", "Of six far references that were found, DFT was given only the two that a learned potential, PET-OMat, chose after relaxing each itself. No value here is the potential's.", "The tests that give the known error had no compound of Hg.", "The values leave out spin–orbit coupling.", "The remaining notes are on the crystal's structure and ground state.", "The gap in r²SCAN is typically 20 to 30% too narrow, by our tests."], "caution": "Some of these results are doubtful; see the notes after them.", "structure": {"cell": {"a": 7.788, "b": 6.739, "c": 6.4}, "sites": [["Hg", "2a", 0, 0.1646, 0], ["Zn", "2a", 0, 0.8254, 0.495], ["Zn", "4b", 0.2494, 0.3358, 0.4933], ["S", "2a", 0, 0.1605, 0.3981], ["S", "2a", 0, 0.8086, 0.86], ["S", "4b", 0.2352, 0.657, 0.3584]], "relaxed_in": "r²SCAN", "starting_structure": "a calculated one from the Alexandria database"}, "values": {"spontaneous_polarisation_μC_per_cm2": 61.3, "switching_barrier_upper_bound_meV_per_atom": 166, "polar_well_depth_upper_bound_meV_per_atom": 166, "ideal_switching_field_upper_bound_MV_per_cm": 32.1, "its_components_along_the_axes_μC_per_cm2": {"c": 61.3}, "quanta_between_branches_μC_per_cm2": {"c": 30.5}, "shifts_along_the_polarisation_Å": {"Hg": 0.84, "Zn1": 0.81, "Zn2": 0.8, "S1": 0.19, "S2": -0.06, "S3": -0.07}, "reference_band_gap_eV": 1.68, "reference_energy_above_the_crystal_meV_per_atom": 166, "reference_structure": {"space_group": "Pmmn", "origin_choice": 2, "cell": {"a": 6.155, "b": 8.05, "c": 6.966}, "sites": [["Hg", "2a", 0.25, 0.25, 0.1638], ["Zn", "2b", 0.25, 0.75, 0.1672], ["Zn", "4e", 0.25, 0.5052, 0.6678], ["S", "2a", 0.25, 0.25, 0.8097], ["S", "2b", 0.25, 0.75, 0.8388], ["S", "4e", 0.25, 0.5144, 0.3425]]}}, "ground_state": {"method": "r²SCAN", "program": "dft", "energy_above_hull_meV_per_atom": 16, "magnetic_order": "none"}, "notes_on_the_results": {"notes": ["The path has a gap at every point that was calculated.", "The search went on to far references, which take a large shear, or a shift of over 1.2 Å for some atom or 0.56 Å as a root mean square. Their paths' values are printed only for comparison, since a real crystal may well not switch by so long a route.", "A far one, in space group Pmna, lies 255 meV per atom above the crystal. Its unrelaxed path's barrier is 255 meV per atom, and it carries 0.3 μC/cm².", "A far one, in space group P2_1/c, lies 186 meV per atom above the crystal. Its unrelaxed path's barrier is 1014 meV per atom, and it carries 0.3 μC/cm²."]}, "run_times": {"this_property": ["r²SCAN relaxation, 2 runs (16 atoms, 36 k-points): 23 s (7 steps) and 35 s (12 steps) on 4 vCPUs (AMD EPYC).", "r²SCAN relaxation, 4 runs (16 atoms): from 7 s (24 k-points, 2 steps) to 29 s (36 k-points, 21 steps) on 16 vCPUs (AMD EPYC), summing to 54 s.", "r²SCAN single point with band energies, 3 runs (16 atoms): from 10 s (36 k-points, bands at 55 k-points) to 12 s (72 k-points, bands at 92 k-points) on 16 vCPUs (AMD EPYC), summing to 34 s.", "r²SCAN single point with band energies, 4 runs (16 atoms): from 7 s (36 k-points, bands at 8 k-points) to 12 s (72 k-points, bands at 4 k-points) on 4 vCPUs (AMD EPYC), summing to 39 s.", "r²SCAN single point with Berry-phase polarisation, 19 runs (16 atoms): from 51 s (5×5×5 k-mesh) to 2.0 min (150 k-points) on 4 vCPUs, summing to 28 min.", "r²SCAN single point with Berry-phase polarisation, 19 runs (16 atoms, 150 k-points): 51 to 78 s each on 16 vCPUs (AMD EPYC), summing to 19 min.", "The learned potential PET-OMat, screening of polarisation-switching paths (16 atoms, 6 paths): 40 s on 4 vCPUs (AMD EPYC).", "r²SCAN single point (16 atoms, 120 k-points): 13 s on 4 vCPUs (AMD EPYC).", "r²SCAN single point (16 atoms, 120 k-points): 10 s on 16 vCPUs (AMD EPYC).", "Together these used 7.6 vCPU-hours."]}}